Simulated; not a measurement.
{"formula": "Li2PuF6", "space_group": "P-31m", "property": "magnetic ordering temperature, exchange couplings and magnons", "method": {"name": "r²SCAN+U (U = 1 eV on Pu) fit to collinear orders' energies, with a classical Monte Carlo", "program": "The DFT code and UppASD 6.0.2", "known_error": "Our tests had too few crystals with such spins to give its error."}, "notes": ["These values belong to the calculated collinear order, which may well not be the real one, and another order would have others.", "The couplings are from the energies of collinear orders, with the relaxed crystal held. 16 runs were made, in cells of up to 36 atoms. The k-meshes have 24 to 48 points.", "The Curie–Weiss temperature is much rougher than an ordering temperature, and can have the wrong sign where couplings compete.", "With the same couplings, quantum spins S would have mean-field and Curie–Weiss temperatures (S + 1)/S times as large as these classical ones.", "With a U the couplings and magnons may still be too strong. Classical spins order too low, which can hide that in the temperature.", "The remaining notes are on the crystal's structure and ground state.", "r²SCAN+U can choose the wrong magnetic order, or give one to a crystal that really has none."], "caution": "Some of these results are doubtful; see the notes after them.", "values": {"curie_temperature_K": null}, "structure": {"cell": {"a": 4.993, "c": 4.952}, "sites": [["Li", "2c", "1/3", "2/3", 0], ["Pu", "1b", 0, 0, 0.5], ["F", "6k", 0.3437, 0, 0.23]], "relaxed_in": "r²SCAN+U (U = 1 eV on Pu)", "starting_structure": "a calculated one from the Open Quantum Materials Database"}, "ground_state": {"method": "r²SCAN+U", "program": "dft", "energy_above_hull_meV_per_atom": 0, "magnetic_order": "ferromagnetic", "kind_of_order_is_decided_in_this_method": false}, "notes_on_the_results": {"notes": ["Because of the f moments of Pu, none of the figures below is given as a value.", "They are fitted to E = −Σ J e·e over pairs of unit vectors, so a positive J favours parallel spins. There are 5 couplings, out to 8.6 Å, which take in those of longer bonds. The fit misses the energies by 0.00 meV per spin, where those energies span 0.15 meV per spin. The spins are Pu 4.0 μB, by the orders' net moments. Spin–orbit coupling is left out, and the functional describes the f moments of Pu badly, so what follows may be far from the truth.", "The chief couplings in meV, each with the first atom's number of such neighbours: Pu–Pu −0.01 (2 at 4.95 Å), 0.00 (6 at 4.99 Å), +0.03 (6 at 7.03 Å), 0.00 (6 at 7.03 Å), 0.00 (6 at 8.65 Å).", "All of one atom's couplings add up to: Pu +0.17 meV.", "Cooled in UppASD, the model ends in a spiral with a period of about 6.6 Å, under 0.01 meV per spin below this order. That gain is 2.5% of the cooled state's energy. In that state the Pu–Pu pairs at 4.95 Å that are parallel in this order have a mean cosine of −0.60, and the Pu–Pu pairs at 7.03 Å that are parallel in this order have a mean cosine of +0.30.", "In a classical Monte Carlo (UppASD) the cooled state orders at 0.49 K, against 0.67 K in mean field. That state isn't the collinear order that was calculated. The Curie–Weiss temperature is +0.65 K for these classical spins.", "The remaining notes are on the crystal's structure and ground state.", "The ground state's moments on plutonium are the spins alone, without the orbital moments that spin–orbit coupling brings. The real moments on plutonium, and their order, may be quite different, or they may vanish.", "The magnetic order is undecided, since the lowest states are too close to rank with confidence."]}, "run_times": {"this_property": ["r²SCAN+U single point, 6 runs (18 atoms, spin-polarised): from 25 s to 45 s (both of those: 48 k-points) on 4 vCPUs (Intel Xeon), summing to 3.2 min.", "r²SCAN+U single point, 10 runs (36 atoms, spin-polarised): from 29 s (24 k-points) to 54 s (30 k-points) on 16 vCPUs (Intel Xeon), summing to 6.8 min.", "UppASD, classical Heisenberg Monte Carlo temperature scan with the model's ground state (1 spin and 13 couplings per cell, supercells of some thousands of spins): 26 s on 16 vCPUs (AMD EPYC).", "Together these used 2.1 vCPU-hours."]}}